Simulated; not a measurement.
{"formula": "LiSrH3", "space_group": "Pm-3m", "property": "relaxed structure and formation energy", "method": {"name": "r²SCAN", "program": "dft", "known_error": "On compounds other than oxides and halides in our tests, it missed measured formation enthalpies by 0.06 eV per atom and volumes by 1.6% on average. Its competing phases and elements may have used any of our builds. Put on one zero, their energies agreed within 0.13 meV per atom in nine of ten, but about one magnetic run in fifty ended in another state."}, "notes": ["A learned potential took the relaxation's first steps, and DFT finished it. No distortion of lower symmetry was looked for, except any that an order of spins or orbitals brings, so the crystal may be unstable against one.", "The hull is built from a list of measured and predicted phases of these elements, in the same method. Most of those were relaxed by a learned potential and then loosely by DFT, which in a few left the potential's cell as it was.", "The formation energy leaves out zero-point energy, which matters with so much hydrogen.", "The formation energy is relative to bcc Li, fcc Sr (ferromagnetic in r²SCAN, unlike the real metal; the moments lower that metal by about 8 meV per Sr atom) and H₂ molecules.", "The gap in r²SCAN is typically 20 to 30% too narrow, by our tests."], "caution": "Some of these results are doubtful; see the notes after them.", "structure": {"cell": {"a": 3.795}, "sites": [["Li", "1a", 0, 0, 0], ["Sr", "1b", 0.5, 0.5, 0.5], ["H", "3d", 0.5, 0, 0]], "relaxed_in": "r²SCAN", "before_relaxation": {"source": "a calculated one from the Alexandria database", "space_group": "Pm-3m", "cell": {"a": 3.785}, "sites": [["Li", "1a", 0, 0, 0], ["Sr", "1b", 0.5, 0.5, 0.5], ["H", "3d", 0.5, 0, 0]]}}, "values": {"formation_energy_eV_per_atom": -0.607, "energy_above_hull_meV_per_atom": 0, "cohesive_energy_eV_per_atom": 2.68, "band_gap_eV": 2.42, "gap_is_direct": false, "least_direct_gap_eV": 3.45, "density_g_per_cm3": 2.96, "volume_Å3_per_atom": 10.93, "magnetic_order": "none", "dimensions_of_bonding": 3, "is_polar": false, "nearest_neighbours_Å": {"Li–H": 1.9, "Sr–H": 2.68}, "neighbours": {"Li": "6 H at 1.90 Å [LiH₆ octahedron]", "Sr": "12 H at 2.68 Å [SrH₁₂ cuboctahedron]", "H": "2 Li at 1.90 Å (180° apart) and 4 Sr at 2.68 Å"}, "shortest_distances_of_other_pairs_Å": {"Li–Sr": 3.29, "Li–Li": 3.8, "Sr–Sr": 3.8}, "lowest_mixture_of_other_formulas": [{"formula": "SrH2", "space_group": "Pnma", "share_of_atoms": 0.6, "formation_energy_eV_per_atom": -0.661, "structure_is_from": "the Materials Project"}, {"formula": "LiH", "space_group": "Fm-3m", "share_of_atoms": 0.4, "formation_energy_eV_per_atom": -0.468, "structure_is_from": "the Materials Project"}], "energy_above_that_mixture_meV_per_atom": -23}, "measured": ["Measured: density 2.877 g/cm³ (perovskite, X-ray powder diffraction)."], "notes_on_the_results": {"notes": ["Through its 6 H, Li shares faces with 8 Sr, and corners with 6 Li (Li–H–Li 180°). Through its 12 H, Sr shares faces with 8 Li and 6 Sr, and corners with 12 Sr.", "Learned potentials relaxed some other structures of this formula and put them higher, and DFT didn't calculate them, so one may still be lower.", "The relaxed crystal is itself among the listed phases.", "No moments survive from a start with parallel spins.", "The band gap is indirect, from X to M. The least direct gap lies at X."]}, "run_times": {"relaxation_and_ground_state": ["The learned potential PET-MAD, first guess at the structure, which DFT may not use (5 atoms): 12 s on 4 vCPUs (AMD EPYC).", "r²SCAN single point, 2 runs (5 atoms): 3 s (256 k-points, spin-polarised) and 5 s (686 k-points) on 4 vCPUs (Intel Xeon).", "r²SCAN relaxation (5 atoms, 256 k-points, 5 steps): 5 s on 4 vCPUs (AMD EPYC).", "r²SCAN single point with band energies, 3 runs (5 atoms, 256 k-points): from 4 s (bands at 74 k-points) to 4 s (bands at 12 k-points) on 4 vCPUs, summing to 12 s.", "Together these used 2.5 vCPU-minutes."]}}